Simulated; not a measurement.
{"material": "amorphous HfO₂", "defect": "Bi in place of Hf", "method": "These results are calculated by density functional theory, in the hybrid HSE06 unless a key names another functional. The film is modelled by 6 periodic cells, with no surface, which were chosen from 12 for a low energy and a wide gap. First the learned potential PET-MAD-S 1.6 quenched them from the melt at about 70 K/ps, with springs to keep hot anions from pairing. r²SCAN then aged each by keeping whichever of over 100 local disturbances lowered it, and r²SCAN+rVV10 relaxed it to zero stress. Plain r²SCAN then relaxed its atoms once more. Each site is a random Hf atom of a cell. The film only relaxes about the defect, and isn't melted or annealed with it, so an impurity that was there during growth may be bonded otherwise. Our plane-wave PAW DFT code relaxed each charge at fixed volume and spin, first in r²SCAN (500 eV) from distorted starts and from the neighbouring charges' structures, and then in HSE06 (450 eV) from the best of those, at Γ. Spin–orbit coupling and zero-point motion are left out. Charged cells have Kumagai and Oba's correction, and vertical levels that of Gake et al., both in our own code, with the film's dielectric constants from perturbation theory in r²SCAN, at Γ in one to three of its cells.", "known_error": "In our tests, mostly on vacancies, H and main-group guests in oxides and nitrides, a site's thermodynamic level in HSE06 moved by 0.05 eV in VASP at the same structures (root mean square), by 0.2 in a cell four times as large, and by 0.2 with 60% more starts, which moved a mean of six sites by 0.1. Most hardly moved, and a few by 1 eV or more. Those starts moved HSE06's vertical levels by 0.4 eV, and formation energies in both HSE06 and r²SCAN by 0.2, apart from two sites in Si₃N₄. Where we compared them, HSE06's gaps of such cells lay from about 1.5 eV under measured ones (SiO₂ and AlN) to about 1 over (Nb₂O₅), so whether a level near an edge is in a real film's gap isn't settled.", "check_against_measurements": "In HSE06, eleven vertical levels in amorphous oxides were 0.9 eV from measured absorption, photoemission and detrapping energies (root mean square), which misses our bar of 0.6, though an absorption also has the attraction that these leave out. The error in a change was 1.2 eV, against 2.1 for predicting none. HSE06's thermodynamic levels in two silicate glasses failed against redox potentials in melts: under 80% of pairs were in order, and changes were worse than predicting none. A melt compensates each charge and these cells don't, and the errors follow the defect's charge, by about 1 eV for each unit.", "definitions": "A level is the Fermi level at which two relaxed charges are equal in energy, whatever barrier lies between them. A vertical level keeps the atoms of its first charge, and has no attraction between electron and hole. Each method's edges are its own highest filled and lowest empty levels of the same cell with nothing added. They can be tail states, and they and the film's own traps can lie on the miscoordinated atoms that a fast quench leaves. U is the level at which a charge gains an electron less that at which it loses one. It is given only at sites where every carrier is on or beside the defect, and the spin on the Bi changes in both steps with no bond between anions made or broken, so its mean needn't be the difference of the mean levels. A carrier counts as spread if under about half of it lies in a sphere of 15 atoms' volume. So small a cell can't hold a shallow, hydrogen-like state. A state with no unpaired electron is spin-restricted. Each method has its own state of each charge, which is the lowest that it found, except that one with a spread carrier has to be 0.7 eV lower to count, and one with a carrier trapped elsewhere 0.5 eV. Charges that weren't tried can be lower, as the film itself can trap further carriers. A bond is any contact within 0.45 Å of the covalent radii's sum that no third atom bridges at over 80°. Formation energies have the Fermi level at the method's own valence edge, and exchange atoms with rhombohedral Bi and hcp Hf. They leave out what the glass itself gained, where undoing the defect shows a gain. If the Bi held all the change, its formal valence would be the charge plus 4. An atom's spin or share is that in its Voronoi cell.", "charges_tried": ["+1", "0", "−1", "−2"], "site": "1 of 6", "place_angstrom": [0.2, 3.37, 9.79], "bonds_of_the_Hf_that_was_there_in_r2scan": "O at 2.08, O at 2.11, O at 2.12, O at 2.13, O at 2.17, O at 2.26, O at 2.38, O at 2.56 Å", "the_host_cells_atoms_by_number_of_bonds_in_r2scan": {"Hf": {"6": 14, "7": 14, "8": 8}, "O": {"2": 1, "3": 41, "4": 29, "5": 1}}, "structure_before_relaxing_made_from_the_r2scan_host": {"lattice_angstrom": [[10.566, 0.143, -0.157], [0.142, 10.863, -0.103], [-0.16, -0.101, 11.085]], "positions_angstrom": {"Hf1": [2.83, 9.88, 4.2], "Hf2": [1.1, 7.46, 5.82], "Hf3": [1.39, 3.92, 6.67], "Hf4": [3.85, 0.9, 6.82], "Hf5": [7.63, 8.93, 0.02], "Hf6": [0.51, 0.97, 2.54], "Hf7": [5.43, 5.91, 0.82], "Hf8": [6.88, 2.79, 9.57], "Hf9": [7.76, 5.95, 9.0], "Hf10": [4.7, 8.28, 9.58], "Hf11": [6.27, 1.46, 5.02], "Hf12": [2.4, 4.17, 1.29], "Hf13": [4.3, 10.54, 1.34], "Hf14": [9.91, 8.02, 3.05], "Hf15": [9.15, 10.54, 5.29], "Hf16": [3.37, 2.3, 9.87], "Hf17": [4.66, 7.24, 6.59], "Hf18": [7.89, 0.35, 2.36], "Hf19": [9.37, 0.56, 10.02], "Hf20": [6.86, 10.21, 8.13], "Hf21": [10.09, 8.23, 8.78], "Hf22": [8.76, 3.55, 6.16], "Hf23": [6.33, 8.5, 3.11], "Hf24": [0.06, 4.59, 3.46], "Hf25": [2.98, 2.38, 4.25], "Hf26": [1.3, 10.69, 7.79], "Hf27": [5.25, 2.62, 1.64], "Hf28": [8.43, 3.65, 1.19], "Hf29": [0.07, 6.25, 0.44], "Hf30": [7.87, 7.48, 5.91], "Hf31": [2.57, 5.91, 9.0], "Hf32": [5.49, 4.24, 6.86], "Hf33": [1.37, 9.25, 11.39], "Hf34": [6.95, 5.21, 3.91], "Hf35": [3.57, 5.76, 3.68], "O36": [3.37, 9.23, 10.92], "O37": [9.57, 8.49, 5.09], "O38": [4.22, 0.54, 4.81], "O39": [8.63, 4.25, 3.15], "O40": [2.27, 2.12, 6.36], "O41": [9.65, 5.28, 9.69], "O42": [1.65, 5.54, 2.61], "O43": [7.63, 1.1, 8.89], "O44": [7.4, 4.0, 7.93], "O45": [3.64, 5.94, 1.58], "O46": [0.39, 12.24, 8.94], "O47": [6.81, 3.52, 5.24], "O48": [5.11, 5.43, 5.17], "O49": [10.19, 3.73, 7.6], "O50": [8.99, 2.66, 10.37], "O51": [10.46, 3.65, 5.08], "O52": [4.62, 2.68, 5.79], "O53": [3.1, 7.26, 5.18], "O54": [4.35, 1.15, 11.2], "O55": [5.33, 8.9, 7.7], "O56": [0.48, 11.11, 0.58], "O57": [2.15, -0.59, 2.12], "O58": [1.9, 2.61, -0.04], "O59": [2.14, 3.74, 8.69], "O60": [1.23, 8.68, 4.12], "O61": [7.28, 10.46, 4.15], "O62": [7.04, 4.73, 10.56], "O63": [3.84, 1.41, 2.5], "O64": [6.16, 7.8, 1.01], "O65": [2.97, 0.69, 8.67], "O66": [1.38, 2.88, 2.81], "O67": [6.01, 9.84, 10.01], "O68": [10.43, 4.32, 0.96], "O69": [8.49, 10.78, 0.35], "O70": [8.93, 7.05, 7.67], "O71": [0.64, 8.7, 7.35], "O72": [0.51, 8.13, 1.46], "O73": [8.61, 9.6, 9.19], "O74": [5.5, 6.5, 3.01], "O75": [8.98, 7.48, 10.52], "O76": [10.68, 6.4, 4.44], "O77": [6.57, 1.85, 3.04], "O78": [4.28, 3.85, 0.23], "O79": [2.4, 4.37, 4.91], "O80": [1.57, 5.08, 10.73], "O81": [3.95, 5.31, 7.51], "O82": [3.97, 3.81, 2.96], "O83": [7.83, 7.12, 3.82], "O84": [8.25, 5.44, 5.61], "O85": [5.99, 8.08, 5.23], "O86": [9.84, 10.76, 3.3], "O87": [0.06, 11.17, 6.43], "O88": [6.11, -0.6, 1.78], "O89": [9.62, 6.34, 2.04], "O90": [6.39, 6.3, 7.3], "O91": [4.21, 6.37, 10.19], "O92": [3.28, 7.69, 8.19], "O93": [6.61, 7.43, 9.67], "O94": [6.91, 2.36, 0.45], "O95": [5.85, 0.65, 6.95], "O96": [9.22, 1.97, 2.02], "O97": [1.09, 7.4, 10.07], "O98": [8.2, 1.56, 5.74], "O99": [6.47, 4.42, 1.95], "O100": [8.0, 9.49, 6.66], "O101": [0.52, 9.84, 9.56], "O102": [8.29, 8.94, 2.13], "O103": [1.32, 5.94, 7.26], "O104": [1.69, 0.76, 4.18], "O105": [2.78, 10.13, 6.31], "O106": [4.37, 9.18, 3.05], "O107": [5.03, 2.86, 8.65], "Bi108": [0.2, 3.37, 9.79]}}, "gap_in_hse06_ev": 5.63, "gap_in_r2scan_ev": 4.49, "levels": [{"charges": "+1/0", "above_valence_edge_in_hse06_ev": 2.03, "below_conduction_edge_in_hse06_ev": 3.61, "above_valence_edge_in_r2scan_ev": 1.24}, {"charges": "0/−1", "above_valence_edge_in_hse06_ev": 1.51, "below_conduction_edge_in_hse06_ev": 4.12, "above_valence_edge_in_r2scan_ev": 0.87}, {"charges": "−1/−2", "above_valence_edge_in_hse06_ev": 5.11, "below_conduction_edge_in_hse06_ev": 0.52, "above_valence_edge_in_r2scan_ev": 4.25, "notes_on_hse06": ["Here a carrier lies mainly on the film's atoms beyond the defect's first neighbours at charge −2, in a trap that the film has anyway or that the defect made."]}, {"charges": "+1/−1", "above_valence_edge_in_hse06_ev": 1.77, "below_conduction_edge_in_hse06_ev": 3.87, "above_valence_edge_in_r2scan_ev": 1.05}], "vertical_levels": [{"from_charge": "+1", "to_charge": "0", "above_valence_edge_in_hse06_ev": 3.23, "below_conduction_edge_in_hse06_ev": 2.4}, {"from_charge": "0", "to_charge": "+1", "above_valence_edge_in_hse06_ev": 0.93, "below_conduction_edge_in_hse06_ev": 4.7}, {"from_charge": "0", "to_charge": "−1", "above_valence_edge_in_hse06_ev": 2.72, "below_conduction_edge_in_hse06_ev": 2.91}, {"from_charge": "−1", "to_charge": "0", "above_valence_edge_in_hse06_ev": 0.62, "below_conduction_edge_in_hse06_ev": 5.01}], "u_by_charge_in_hse06_ev": {"0": -0.52}, "states_in_hse06": [{"charge": "+1", "unpaired_electrons": 0, "lowest_of_the_charges_tried_at_fermi_levels": "below 1.77 eV", "formation_energy_in_r2scan_ev": 7.74, "correction_included_in_hse06_ev": 0.04, "bonds_of_the_added_Bi": "O at 2.06, O at 2.08, O at 2.11, O at 2.12, O at 2.13, O at 2.19, O at 2.58 Å", "unpaired_electrons_tried_in_either_method": [0], "starts": {"HSE06": 1, "r²SCAN": 13}, "largest_force_ev_per_angstrom": 0.014}, {"charge": "0", "unpaired_electrons": 1, "carriers": "on or beside the defect", "formation_energy_in_r2scan_ev": 8.97, "bonds_of_the_added_Bi": "O at 2.17, O at 2.18, O at 2.18, O at 2.21, O at 2.31, O at 2.34, O at 2.55 Å", "atoms_with_most_spin": [{"atom": "Bi108", "spin": 0.22}, {"atom": "O41", "spin": 0.18, "from_the_added_atom_angstrom": 2.2, "bonds": "Hf at 2.13, Hf at 2.14, Bi at 2.21 Å"}, {"atom": "O58", "spin": 0.12, "from_the_added_atom_angstrom": 2.3, "bonds": "Hf at 2.01, Hf at 2.10, Bi at 2.31 Å"}], "unpaired_electrons_tried_in_either_method": [1], "starts": {"HSE06": 1, "r²SCAN": 11}, "largest_force_ev_per_angstrom": 0.032, "relaxed_positions_of_atoms_that_moved_over_0.15_angstrom": {"O75": [9.07, 7.58, 10.62]}}, {"charge": "−1", "unpaired_electrons": 0, "carriers": "on or beside the defect", "lowest_of_the_charges_tried_at_fermi_levels": "above 1.77 eV and below 5.11 eV", "formation_energy_in_r2scan_ev": 9.84, "correction_included_in_hse06_ev": 0.12, "bonds_of_the_added_Bi": "O at 2.20, O at 2.23, O at 2.26, O at 2.35, O at 2.42, O at 2.58 Å", "unpaired_electrons_tried_in_either_method": [0, 2], "starts": {"HSE06": 1, "r²SCAN": 19}, "largest_force_ev_per_angstrom": 0.015, "relaxed_positions_of_atoms_that_moved_over_0.15_angstrom": {"Hf9": [7.73, 5.87, 8.86], "Hf21": [10.08, 8.05, 8.91], "Hf29": [0.22, 6.33, 0.57], "O41": [9.61, 5.96, 9.7], "O49": [10.15, 3.8, 7.45], "O50": [8.89, 2.52, 10.43], "O58": [2.02, 2.54, 0.05], "O62": [7.19, 4.64, 10.5], "O72": [0.87, 8.02, 1.71], "O75": [9.45, 8.09, 10.93], "O93": [6.82, 7.36, 9.74], "O97": [1.27, 7.4, 10.12]}}, {"charge": "−2", "unpaired_electrons": 1, "carriers": "some trapped elsewhere in the film", "lowest_of_the_charges_tried_at_fermi_levels": "above 5.11 eV", "formation_energy_in_r2scan_ev": 14.09, "correction_included_in_hse06_ev": 0.31, "bonds_of_the_added_Bi": "O at 2.19, O at 2.24, O at 2.26, O at 2.35, O at 2.42, O at 2.57 Å", "atoms_with_most_spin": [{"atom": "Hf25", "spin": 0.26, "from_the_added_atom_angstrom": 6.3, "bonds": "O at 2.13, O at 2.16, O at 2.18, O at 2.20, O at 2.25, O at 2.25, O at 2.28, O at 2.34 Å"}, {"atom": "Hf11", "spin": 0.21, "from_the_added_atom_angstrom": 6.8, "bonds": "O at 2.06, O at 2.14, O at 2.15, O at 2.17, O at 2.21, O at 2.22, O at 2.24 Å"}], "other_minima": [{"uncorrected_energy_over_this_in_hse06_ev": 0.61, "unpaired_electrons": 1, "carriers": "on or beside the defect"}], "unpaired_electrons_tried_in_either_method": [1], "starts": {"HSE06": 3, "r²SCAN": 18}, "largest_force_ev_per_angstrom": 0.031, "relaxed_positions_of_atoms_that_moved_over_0.15_angstrom": {"Hf9": [7.75, 5.87, 8.85], "Hf21": [10.09, 8.05, 8.9], "Hf22": [8.76, 3.55, 6.0], "Hf29": [0.21, 6.33, 0.56], "O41": [9.62, 5.97, 9.68], "O49": [10.15, 3.77, 7.43], "O50": [8.91, 2.5, 10.45], "O58": [2.02, 2.55, 0.04], "O59": [2.28, 3.74, 8.64], "O62": [7.24, 4.65, 10.49], "O72": [0.86, 8.02, 1.7], "O75": [9.44, 8.09, 10.92], "O93": [6.83, 7.37, 9.73], "O97": [1.27, 7.41, 10.12]}}]}